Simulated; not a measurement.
{"formula": "AgCuHgGeS4", "space_group": "I-4", "property": "point defect", "of": {"defect": "Ag vacancy"}, "method": {"name": "HSE06 supercell at one k-point, with the atoms held where r²SCAN left them after a search in PBEsol, and corrected for its size", "program": "VASP 6.6.1, with our DFT code for the band gap and the permittivities, and pydefect 0.10.1 for the correction", "known_error": "This sort of defect wasn't checked systematically, but donors' levels deeper than 0.1 eV were 0.3 eV from measured ones on average, and anion vacancies' 0.5 eV."}, "notes": ["A shallow level's depth isn't the hybrid's own, since the model takes its mass and permittivity from the study in r²SCAN.", "The remaining notes are on the crystal's structure and ground state.", "r²SCAN puts Cu's and Ag's filled d levels too high, so such a compound's gap is typically 0.6 to 1.1 eV too narrow, and can close."], "caution": "Some of these results are doubtful; see the notes after them.", "structure": {"cell": {"a": 5.632, "c": 10.804}, "sites": [["Ag", "2a", 0, 0, 0], ["Cu", "2b", 0, 0, 0.5], ["Hg", "2c", 0, 0.5, 0.25], ["Ge", "2d", 0, 0.5, 0.75], ["S", "8g", 0.2051, 0.2579, 0.6237]], "relaxed_in": "r²SCAN", "starting_structure": "a calculated one from the Open Quantum Materials Database"}, "values": {"host_band_gap_eV": 1.04, "stable_charges": [0, -1], "transition_levels": [{"charges": "0/-1", "above_valence_band_eV": 0.04, "below_conduction_band_eV": 0.99, "kind": "shallow acceptor"}]}, "ground_state": {"method": "r²SCAN", "program": "our DFT code", "energy_above_hull_meV_per_atom": 6, "magnetic_order": "none"}, "notes_on_the_results": {"notes": ["Charges from +1 to −1 were calculated, in a supercell of 48 atoms whose images lie 10.4 Å apart. There, at one mean-value k-point, away from Γ, VASP relaxed six defect structures with PBEsol, and then, with r²SCAN, the best at each charge that the defect held. A relaxation stops, often at its first step in the second functional, once it is predicted to gain under 4 meV more in the first or 8 meV in the second, and that gain is counted. One that runs out of steps may have up to 50 meV left. The size correction (after Kumagai and Oba) uses a static permittivity of 11.8 to 16.1 by axis, from our DFT code's perturbation theory with r²SCAN. That functional gives this crystal a direct gap of only 0.28 eV, so the permittivity is a rough one, from a coarse k-mesh that avoids the points of high symmetry.", "VASP then ran HSE06 on two of the defect's structures and on the perfect cell, with the atoms held. Those are the states that were stable in r²SCAN or might become so, and the hybrid hasn't tested any other charge. The valence-band top is the perfect cell's highest level, moved by r²SCAN's step from its k-point to the true top, and the gap of 1.0 eV is HSE06's by our DFT code. These values leave out spin–orbit coupling, which narrows the ground state's gap by 0.03 eV.", "As the Fermi level rises through the gap, the defect's charge goes from 0 to −1. (0/−1) is shallow: no deeper state of its hole was found, and a hydrogen-like model with a calculated band mass of 0.69 free-electron masses binds it by roughly 0.045 eV. No positive state was found to be stable in the gap.", "Counting from the valence-band top, the study from r²SCAN's energies, in the same gap, has (0/−1) shallow, about 0.045 eV from the valence-band top by a hydrogen-like model.", "At a charge of −1, its 4 nearest S (at first 2.53 Å away) move about 0.2 Å inwards.", "In HSE06 some of the charge is in a band at a charge of 0, so that state is left out.", "These further numbers aren't settled. A state at a charge of 0 isn't counted, since some of the charge is in a band. If it is counted, then by HSE06's own states, at 0 and −1, (0/−1) lies 0.09 eV above the valence-band top. The energy of so spread a hole depends on the cell. At its one k-point, the perfect crystal's highest filled level lies 0.10 eV below the valence-band top, and the hole gains up to 0.13 eV by exchange with itself."]}, "run_times": {"this_property": ["Our DFT code, r²SCAN single point (8 atoms, 4×4×4 k-mesh): 8 s on 4 vCPUs (Intel Xeon Platinum 8488C).", "Our DFT code, HSE06 single point with band energies (8 atoms, 5×5×5 k-mesh, bands at 1 k-point): 70 s on 16 vCPUs (AMD EPYC).", "Our DFT code, r²SCAN single point with band energies (8 atoms, 5×5×5 k-mesh, bands at 4 k-points): 10 s on 4 vCPUs (AMD EPYC).", "Our DFT code, r²SCAN DFPT permittivity and Born charges with their ground state (8 atoms, 4×4×4 k-mesh): 6.6 min on 4 vCPUs (AMD EPYC).", "Our DFT code, r²SCAN DFPT Γ-point phonons with their ground state (8 atoms, 4×4×4 k-mesh): 6.0 min on 16 vCPUs (AMD EPYC).", "pydefect, finite-size charge corrections, 6 runs: 1 to 3 s each on 4 vCPUs (AMD EPYC), summing to 12 s.", "Its runs, timed or not, include those on the perfect crystal, and the semilocal search for the defect's structures."]}}